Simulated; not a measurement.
{"formula": "Cs2Hg2UBr6", "space_group": "C2/m", "property": "electric field gradients and quadrupole couplings", "method": {"name": "r²SCAN+rVV10", "program": "dft", "known_error": "These runs use the DFT code's usual PAW data, as the ground state did."}, "notes": ["The gradients are for atoms at rest. Vzz is the tensor's principal value of largest size. A coupling is the size of eQVzz/h, for the isotope's tabulated quadrupole moment Q (Stone, IAEA, INDC(NDS)-0833, 2021). A site's number counts its element's sites in the structure's order.", "Spin–orbit coupling is left out, which can move the gradients at and beside Hg and U. In our tests it moved some heavy elements' by next to nothing, and Bi's in Bi₂Se₃ by over half.", "We haven't compared a gradient at Hg with measurement, so the known error doesn't cover it.", "The gradients are those of the magnetic state, whose order, uneven filling of the orbitals or slight distortion can give a site a gradient or an asymmetry that the structure's symmetry forbids. Where it makes a site's atoms differ, the largest is given. An NQR line leaves out the hyperfine field of that order, which would split it.", "The remaining notes are on the crystal's structure and ground state.", "A partly filled 5f shell has several states in r²SCAN, and a calculation can end in one that is up to 0.1 eV per atom above the lowest, with another gap and another ranking of the magnetic orders.", "The ground state's moments on uranium are the spins alone, without the orbital moments that spin–orbit coupling brings. The real moments on uranium, and their order, may be quite different, or they may vanish.", "r²SCAN puts the filled 5f levels of uranium too high and the empty ones too low, so the real gap may be much wider than r²SCAN's, as it was by 1.5 to 2 eV in our tests of three dioxides.", "r²SCAN+rVV10 can choose the wrong magnetic order, or give one to a crystal that really has none."], "caution": "The crystal's structure or ground state is in some doubt; see the notes after the results.", "structure": {"cell": {"a": 8.663, "b": 16.206, "c": 7.023, "beta": 120.89}, "sites": [["Cs", "4g", 0, 0.3254, 0], ["Hg", "4h", 0, 0.196, 0.5], ["U", "2a", 0, 0, 0], ["Br", "4i", 0.1922, 0, 0.7804], ["Br", "8j", 0.2391, 0.1218, 0.2717]], "relaxed_in": "r²SCAN+rVV10", "starting_structure": "a calculated one from the Alexandria database"}, "values": {"sites": {"Cs": {"Vzz_1e21_V_per_m2": -2.7, "asymmetry": 0.69, "isotope": "133Cs", "quadrupole_coupling_size_MHz": 0.224, "highest_NQR_line_MHz": 0.046}, "Hg": {"Vzz_1e21_V_per_m2": 8.1, "asymmetry": 0.07, "Vzz_axis": "at 85° to its shortest bond (to Br)", "isotope": "201Hg", "quadrupole_coupling_size_MHz": 75.8, "highest_NQR_line_MHz": 37.9}, "U": {"Vzz_1e21_V_per_m2": null}, "Br1": {"Vzz_1e21_V_per_m2": 7.53, "asymmetry": 0.74, "isotope": "79Br", "quadrupole_coupling_size_MHz": 56.2, "highest_NQR_line_MHz": 30.6}, "Br2": {"Vzz_1e21_V_per_m2": 7.83, "asymmetry": 0.33, "isotope": "79Br", "quadrupole_coupling_size_MHz": 58.5, "highest_NQR_line_MHz": 29.7}}}, "ground_state": {"method": "r²SCAN+rVV10", "program": "dft", "energy_above_hull_meV_per_atom": 131, "magnetic_order": "ferromagnetic", "kind_of_order_is_decided_in_this_method": false}, "notes_on_the_results": {"notes": ["In 10²¹ V/m², Vzz comes out as +19.6 (asymmetry 0.33) at U. That isn't given as a value, since the f shell may be partly filled, and this calculation can't be relied on for which of its orbitals are filled.", "The remaining notes are on the crystal's structure and ground state.", "The crystal's relaxation moved far from the starting structure.", "The crystal's strongest bonds, judged by their lengths, formed layers before its relaxation, and now form a three-dimensional network.", "The magnetic order is undecided, since the lowest states are too close to rank with confidence. The spins lie 7.0 Å or more apart and hardly couple, so they would be paramagnetic at all but the lowest temperatures.", "We don't give the band gap with spin–orbit coupling, which is in doubt."]}, "run_times": {"this_property": ["r²SCAN+rVV10 single point with electric field gradients (11 atoms, 96 k-points, spin-polarised): 4.4 min on 4 vCPUs (Intel Xeon)."]}}